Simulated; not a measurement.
{"series": "Al on In's site in In2O3, at each charge, as a scatterer of heat", "what_changes": "the charge", "about": "These values are gathered from the members' own records, and the series may have further members that aren't given here. A pair of members is compared in the methods that have both. The methods disagree on it if two put it in opposite orders, each by more than any stated margin, and it's otherwise too close to tell if one is within that margin. Signs are counted likewise. A percentage is null where the mean size is within the margin. Agreement between methods doesn't show that they're right.", "quantities": [{"quantity": "the thermal resistivity that 1e20 defects per cm³ add at 300 K, in m K/kW", "methods_and_checks": ["Each value is from VASP's force constants in that method, our T-matrix for one defect, and phono3py's Boltzmann equation, with our own sum over the three lowest branches. HSE06 and PBEsol take part of their force constants from r²SCAN, so the three aren't independent. Scattering by free carriers is left out, and for dopants that give them the measured added resistivity is typically four times r²SCAN's. For other impurities r²SCAN's is typically off by a factor of 1.6, either way. Both missed our pass mark of 1.5. Defects nearly always lower the conductivity, so the tally of signs says little here."], "members": [{"member": "a charge of +2", "note": "It's rough in HSE06 and PBEsol, for a reason that its own record gives. It's at 8a (0, 0, 0).", "r²SCAN": 29.2, "HSE06": 64.0, "PBEsol": 33.3}, {"member": "a charge of 0", "note": "It's at 8a (0, 0, 0).", "r²SCAN": 4.9, "HSE06": 4.41, "PBEsol": 5.04}], "agreement": {"all methods": {"on_each_member's_sign": {"agree": 2, "disagree": 0}, "on_each_pair's_order": {"agree": 1, "disagree": 0}}, "HSE06 against r²SCAN": {"on_each_member's_sign": {"agree": 2, "disagree": 0}, "on_each_pair's_order": {"agree": 1, "disagree": 0}, "mean_difference": 17.2, "mean_absolute_difference_as_percent_of_the_mean_size": 103.5, "mean_absolute_difference_in_changes_between_members_as_percent_of_their_mean_size": 145.2}, "PBEsol against r²SCAN": {"on_each_member's_sign": {"agree": 2, "disagree": 0}, "on_each_pair's_order": {"agree": 1, "disagree": 0}, "mean_difference": 2.12, "mean_absolute_difference_as_percent_of_the_mean_size": 12.4, "mean_absolute_difference_in_changes_between_members_as_percent_of_their_mean_size": 16.3}}}, {"quantity": "the fall in the conductivity, as a mean over directions, at 300 K with 1e20 defects per cm³, in per cent", "methods_and_checks": ["Each value is from VASP's force constants in that method, our T-matrix for one defect, and phono3py's Boltzmann equation, with our own sum over the three lowest branches. HSE06 and PBEsol take part of their force constants from r²SCAN, so the three aren't independent. Scattering by free carriers is left out, and for dopants that give them the measured added resistivity is typically four times r²SCAN's. For other impurities r²SCAN's is typically off by a factor of 1.6, either way. Both missed our pass mark of 1.5. Defects nearly always lower the conductivity, so the tally of signs says little here."], "members": [{"member": "a charge of +2", "note": "It's rough in HSE06 and PBEsol, for a reason that its own record gives. It's at 8a (0, 0, 0).", "r²SCAN": 27.3, "HSE06": 44.0, "PBEsol": 28.9}, {"member": "a charge of 0", "note": "It's at 8a (0, 0, 0).", "r²SCAN": 5.9, "HSE06": 5.1, "PBEsol": 5.8}], "agreement": {"margin": 1.0, "all methods": {"on_each_member's_sign": {"agree": 2, "disagree": 0}, "on_each_pair's_order": {"agree": 1, "disagree": 0}}, "HSE06 against r²SCAN": {"on_each_member's_sign": {"agree": 2, "disagree": 0}, "on_each_pair's_order": {"agree": 1, "disagree": 0}, "mean_difference": 7.95, "mean_absolute_difference_as_percent_of_the_mean_size": 52.7, "mean_absolute_difference_in_changes_between_members_as_percent_of_their_mean_size": 81.8}, "PBEsol against r²SCAN": {"on_each_member's_sign": {"agree": 2, "disagree": 0}, "on_each_pair's_order": {"agree": 1, "disagree": 0}, "mean_difference": 0.75, "mean_absolute_difference_as_percent_of_the_mean_size": 5.1, "mean_absolute_difference_in_changes_between_members_as_percent_of_their_mean_size": 7.9}}}, {"quantity": "the guest's mean stiffness against being moved alone, as a change in per cent from that of the atom that it replaces", "methods_and_checks": ["Each value is from VASP's force constants in that method, our T-matrix for one defect, and phono3py's Boltzmann equation, with our own sum over the three lowest branches. HSE06 and PBEsol take part of their force constants from r²SCAN, so the three aren't independent. Scattering by free carriers is left out, and for dopants that give them the measured added resistivity is typically four times r²SCAN's. For other impurities r²SCAN's is typically off by a factor of 1.6, either way. Both missed our pass mark of 1.5."], "members": [{"member": "a charge of +2", "note": "It's rough in HSE06 and PBEsol, for a reason that its own record gives. It's at 8a (0, 0, 0).", "r²SCAN": 7.0, "HSE06": 7.0, "PBEsol": 6.0}, {"member": "a charge of 0", "note": "It's at 8a (0, 0, 0).", "r²SCAN": -22.0, "HSE06": -25.0, "PBEsol": -22.0}], "agreement": {"margin": 2.0, "all methods": {"on_each_member's_sign": {"agree": 2, "disagree": 0}, "on_each_pair's_order": {"agree": 1, "disagree": 0}}, "HSE06 against r²SCAN": {"on_each_member's_sign": {"agree": 2, "disagree": 0}, "on_each_pair's_order": {"agree": 1, "disagree": 0}, "mean_difference": -1.5, "mean_absolute_difference_as_percent_of_the_mean_size": 10.3, "mean_absolute_difference_in_changes_between_members_as_percent_of_their_mean_size": 10.3}, "PBEsol against r²SCAN": {"on_each_member's_sign": {"agree": 2, "disagree": 0}, "on_each_pair's_order": {"agree": 1, "disagree": 0}, "mean_difference": -0.5, "mean_absolute_difference_as_percent_of_the_mean_size": 3.4, "mean_absolute_difference_in_changes_between_members_as_percent_of_their_mean_size": 3.4}}}]}